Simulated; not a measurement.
{"formula": "CaPdGa2", "space_group": "Cmcm", "property": "plasma frequency and Fermi velocity", "method": {"name": "r²SCAN", "program": "The DFT code and BoltzTraP2 26.3.1", "known_error": "In our tests on 28 metals, its plasma frequencies missed the measured ones by 13% in the median and were mostly too high, most of all in the magnets Fe and FeSn, at 1.7 and 2.6 times the measured."}, "notes": ["BoltzTraP2 interpolated the bands from 1623 irreducible k-points. The sums over the Fermi surface are at 300 K, without spin–orbit coupling. The plasma frequency is Drude's, unscreened. All electrons are taken to have one mean free path λ, which isn't calculated. Correlations that make electrons heavier are left out."], "structure": {"cell": {"a": 4.334, "b": 10.08, "c": 6.943}, "sites": [["Ca", "4c", 0, 0.0736, 0.25], ["Pd", "4c", 0, 0.7898, 0.25], ["Ga", "8f", 0, 0.3588, 0.0574]], "relaxed_in": "r²SCAN", "starting_structure": "a calculated one from the Alexandria database"}, "values": {"plasma_frequency_eV": 5.29, "rms_fermi_velocity_1e5_m_per_s": 6.97, "resistivity_times_mean_free_path_1e-16_ohm_m2": 13.1, "lowest_plasma_frequency_eV": 4.59, "highest_plasma_frequency_eV": 5.79, "resistivity_times_mean_free_path_along_best_axis_1e-16_ohm_m2": 11.8, "resistivity_times_mean_free_path_along_worst_axis_1e-16_ohm_m2": 16.4}, "ground_state": {"method": "r²SCAN", "program": "dft", "energy_above_hull_meV_per_atom": 6, "magnetic_order": "none"}, "notes_on_the_results": {"notes": ["The plasma frequency is 5.79 eV along c, 5.42 along a and 4.59 along b, with a root mean square of 5.29. On their own k-mesh, these sums have 0.42 states per eV and atom at the Fermi level.", "The resistivity times λ is 11.8 × 10⁻¹⁶ Ω m² along a, 11.9 along c and 16.4 along b, with a harmonic mean of 13.1."]}, "run_times": {"this_property": ["r²SCAN single point with band energies (8 atoms, 288 k-points, bands at 102 k-points): 20 s on 4 vCPUs (AMD EPYC).", "r²SCAN single point with band energies, 6 runs (8 atoms, 288 k-points): from 8 s (bands at 320 k-points) to 46 s (bands at 1,623 k-points) on 16 vCPUs (AMD EPYC), summing to 1.9 min.", "BoltzTraP2, band interpolation and Boltzmann transport, 4 runs (8 atoms, 6 bands): from 7 s (102 irreducible k-points) to 20 s (1,623 irreducible k-points) on 4 vCPUs (Intel Xeon), summing to 47 s.", "Together these used 35 vCPU-minutes."]}}